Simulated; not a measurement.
{"formula": "Ta4MoRh", "space_group": "P4/mmm", "property": "electric field gradients and quadrupole couplings", "method": {"name": "r²SCAN", "program": "dft", "known_error": "In our tests on 74 crystals, 83 quadrupole couplings of various elements lay typically 10% from the measured ones, and within 25% four times in five, though small ones can be far off."}, "notes": ["The gradients are for atoms at rest. Vzz is the tensor's principal value of largest size. A coupling is the size of eQVzz/h, for the isotope's tabulated quadrupole moment Q (Stone, IAEA, INDC(NDS)-0833, 2021). A site's number counts its element's sites in the structure's order.", "Spin–orbit coupling is left out, which can move the gradients at and beside Ta. In our tests it moved some heavy elements' by next to nothing, and Bi's in Bi₂Se₃ by over half."], "caution": "Some of these results are doubtful; see the notes after them.", "values": {"sites": {"Ta1": {"Vzz_1e21_V_per_m2": 3.07, "asymmetry": 0.0, "isotope": "181Ta", "quadrupole_coupling_size_MHz": 236, "highest_NQR_line_MHz": 50.5}, "Ta2": {"Vzz_1e21_V_per_m2": 8.52, "asymmetry": 0.0, "isotope": "181Ta", "quadrupole_coupling_size_MHz": 653, "highest_NQR_line_MHz": 140}, "Mo": {"Vzz_1e21_V_per_m2": 0.48, "asymmetry": 0.0, "Vzz_axis": "along c", "isotope": "95Mo", "quadrupole_coupling_size_MHz": 0.253, "highest_NQR_line_MHz": 0.076}, "Rh": {"Vzz_1e21_V_per_m2": -9.19, "asymmetry": 0.0}}}, "structure": {"cell": {"a": 3.219, "c": 9.746}, "sites": [["Ta", "2g", 0, 0, 0.3387], ["Ta", "2h", 0.5, 0.5, 0.1628], ["Mo", "1a", 0, 0, 0], ["Rh", "1d", 0.5, 0.5, 0.5]], "relaxed_in": "r²SCAN", "starting_structure": "a calculated one from the Alexandria database"}, "ground_state": {"method": "r²SCAN", "program": "dft", "energy_above_hull_meV_per_atom": 47, "magnetic_order": "none"}, "notes_on_the_results": {"notes": ["At Mo, a coarser mesh of k-points changes the gradient by 10%.", "By Löwdin's projections, Mo's d orbitals hold 5.43 electrons, and dxy + dx²−y² − (dxz + dyz)/2 − dz² is +0.04, with z along the axis of Vzz. These counts move charge from anions to cations, so they compare only between sites with like neighbours, and to about 0.03 electron. A positive imbalance makes Vzz more positive, but uneven p orbitals, which aren't counted, often outweigh it.", "At Ta1, Ta2 and Rh, a coarser mesh of k-points may change the gradient by up to a quarter, or by 0.04 × 10²¹ V/m² where it is small."]}, "run_times": {"this_property": ["r²SCAN single point with electric field gradients (6 atoms, 3,888 k-points): 10 s on 16 vCPUs (AMD EPYC).", "r²SCAN single point with electric field gradients (6 atoms, 1,800 k-points): 17 s on 4 vCPUs (AMD EPYC).", "r²SCAN single point (6 atoms, 864 k-points): 14 s on 4 vCPUs (AMD EPYC).", "Together these used 4.7 vCPU-minutes."]}}